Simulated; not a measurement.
{"material": "amorphous SiO₂/largely crystalline HfO₂ with an oxide layer of 50% Cs and 50% Gd", "family": "dipole layers between amorphous silica and largely crystalline hafnia", "design": {"dopant": "Gd", "codopant": "Cs", "share": 50}, "added_cations_1e14_per_cm2": {"Cs": 3.63, "Gd": 3.63}, "method": "Learned potentials made this structure. NEP89 quenched the two films, and PET-MAD relaxed them, and then, with every mass set to 25 u, melted the middle of the stack at 5000 K, held it at 3200 K for 4.5 ps, cooled it to 1400 K in 9 ps and then to 100 K, and relaxed it. r²SCAN in VASP at 420 eV (PAW, Γ point, dipole correction) then relaxed it for up to 12 steps, towards 0.12 eV/Å. Atoms tagged 0 stayed where the potentials put them, and those tagged 2 moved as one body. A threshold shift is the vacuum step of a blank, which is the same stack with a layer of HfO₂, less this stack's. The learned potential is poor for open 4f shells, so it melted Y in place of Gd, and only the DFT relaxation tells the two apart. There Gd is trivalent, with its 4f electrons held in the core, so their levels are left out of the gap. Our DFT code has no PAW file of Eu, Gd or Yb with 4f in the core, so VASP calculated these cells. The undoped ones are our DFT code's.", "check_against_measurements": "This method missed its check: for six elements, differences between mean shifts were 0.32 V off, where 0.25 was allowed and predicting no change gives 0.44. That supports a large change's direction, and not its size. The other quantities are unchecked. No measured shift was compared for Cs. Measured with Gd alone, in other stacks: about −0.35 V from a cap of unknown dose, though +0.11 V without the gate's silicon overlayer (Caraveo-Frescas et al., Applied Physics Letters, 2012).", "limits": "There is no silicon channel, gate metal or fixed charge, and the layer was put at the interface by hand. The potentials have no explicit long-range electrostatics. PET-MAD's energies favour large dipoles more than r²SCAN's do, so it probably exaggerates differences between layers. The slab's free faces can set its gap. The melt's height is fixed by an assumed volume for each oxide, which the added thickness mostly repeats.", "note": "This is one small glass. Its step scatters from glass to glass by 0.6 to 1.2 V, depending on the layer, so only the mean of many is a prediction. A state's shares are of its weight inside VASP's PAW spheres, and another division would give other shares.", "zero_of_the_shifts": "The blank only adds HfO₂ to HfO₂, which should shift nothing, yet its vacuum step lies 0.26 ± 0.05 V from that of the stack with no layer, for an unknown cause. So the zero of these shifts is unsure by about that much, and those from the blank were mostly more negative than the measured ones.", "threshold_shift_of_all_cells_V": {"mean": -1.103, "standard_error": 0.09, "cells": 126, "mean_from_the_stack_with_no_layer": -0.842}, "r2SCAN": {"vacuum_step_hafnia_less_silica_eV": -0.766, "slab_gap_eV": 4.02, "highest_filled_state_shares": {"O": 0.98, "Si": 0.01, "Hf": 0.0, "Cs": 0.0, "Gd": 0.0}, "lowest_empty_state_shares": {"O": 0.26, "Si": 0.07, "Hf": 0.5, "Cs": 0.02, "Gd": 0.15}, "threshold_shift_V": -1.096, "largest_force_left_eV_per_angstrom": 0.139, "dopants": {"Cs": {"effective_coordination_number": 6.04, "oxygen_bond_angstrom": 3.189, "share_of_its_oxygens_on_Si": 0.78, "share_of_its_oxygens_on_Hf": 0.26}, "Gd": {"effective_coordination_number": 5.73, "oxygen_bond_angstrom": 2.273, "share_of_its_oxygens_on_Si": 0.11, "share_of_its_oxygens_on_Hf": 0.83}}, "Si_O_Si_bridges": 45, "oxygens_on_one_Si": 6, "O_O_bonds": 0}, "structure_from_the_learned_potentials": {"cell_angstrom": [10.5, 10.5, 30.0], "elements": "O O O O Si O Si O O O O O Si O O Si Si Si O Si Si O O O Si O Si O O Si O O O Si O O O O O Si Si O O Si O O O O O Si Si O O O O O O Si Si O Si O O O Si Si O O Si O O Si O Hf Hf O O O O O O O O O O O O Hf O O Hf Hf O O O Hf Hf O O Hf O Hf Hf O Hf Hf Hf Hf O O Hf O Hf O O O O O O O O O O Hf O O O O Hf Hf Hf Hf O O O O Hf O Hf O O Hf O O Cs Gd O O Gd Cs O O Cs O Gd Cs O O O Gd", "tags": "0100111100100001010001101111000100100000111011001000101111110001101011012121122222111221122212221112111211211122221211112111212221121222222121111111111111111111", "positions_angstrom": [[7.958, 3.794, 7.749], [6.072, 8.338, 10.126], [5.118, 6.359, 5.449], [9.864, 5.05, 6.198], [2.95, 9.518, 9.737], [1.042, 2.755, 9.986], [4.372, 4.18, 10.421], [7.953, 4.048, 13.602], [9.252, 0.925, 7.9], [0.346, 1.408, 5.767], [8.571, 3.284, 11.205], [6.62, 9.999, 7.763], [1.799, 3.466, 8.711], [5.679, 4.941, 7.538], [5.818, 0.955, 5.59], [5.263, 7.621, 13.77], [1.825, 1.175, 6.445], [6.746, 7.123, 11.124], [1.164, 7.209, 6.656], [4.845, 2.131, 6.141], [5.746, 4.946, 5.905], [5.898, 3.813, 9.772], [6.932, 5.544, 11.73], [1.703, 10.051, 6.45], [1.003, 1.204, 10.494], [6.385, 7.854, 12.552], [0.23, 6.767, 12.051], [9.672, 5.467, 12.094], [5.318, 7.782, 7.779], [0.31, 5.913, 7.23], [3.46, 8.271, 6.104], [4.042, 3.359, 11.711], [8.858, 8.914, 8.929], [5.643, 9.071, 8.712], [3.149, 8.351, 10.826], [2.117, 8.838, 8.529], [7.311, 4.863, 5.44], [4.976, 3.59, 5.389], [1.847, 2.175, 7.733], [2.095, 8.552, 6.931], [9.372, 7.494, 9.504], [5.135, 9.018, 14.633], [8.38, 0.715, 10.444], [9.296, 1.217, 6.271], [0.109, 7.58, 13.38], [3.27, 3.914, 9.21], [4.357, 10.012, 9.03], [9.771, 6.56, 8.255], [8.088, 6.926, 10.251], [6.4, 3.652, 8.222], [5.002, 7.804, 6.179], [8.697, 2.614, 5.695], [1.79, 6.195, 11.766], [8.28, 0.032, 5.721], [0.242, 0.072, 9.645], [8.624, 2.42, 15.535], [4.269, 5.877, 10.729], [9.2, 10.486, 9.197], [8.906, 1.745, 11.633], [3.842, 7.285, 13.003], [6.719, 10.214, 6.126], [3.318, 1.574, 5.867], [5.481, 2.404, 7.651], [5.85, 4.209, 17.057], [7.636, 2.558, 14.26], [8.514, 4.124, 6.252], [2.434, 0.379, 10.57], [6.064, 8.851, 5.501], [8.251, 4.643, 12.099], [0.007, 7.599, 10.636], [1.253, 4.799, 7.962], [3.256, 6.88, 11.541], [6.434, 2.389, 22.788], [9.459, 9.464, 20.209], [7.899, 2.387, 24.18], [8.653, 3.242, 18.731], [0.519, 3.852, 16.696], [1.181, 5.89, 22.791], [1.182, 9.394, 22.787], [1.184, 2.393, 22.797], [9.157, 9.403, 22.59], [3.945, 7.643, 24.546], [5.176, 0.566, 20.947], [2.681, 4.228, 20.247], [0.032, 0.563, 20.97], [6.751, 4.135, 24.61], [3.908, 9.404, 22.591], [2.079, 0.912, 18.071], [3.583, 0.498, 16.675], [3.944, 4.141, 24.557], [5.321, 7.638, 23.081], [7.904, 5.886, 24.179], [7.768, 6.14, 19.583], [1.506, 7.642, 24.599], [9.16, 2.39, 22.598], [5.315, 0.64, 23.08], [9.801, 2.435, 17.11], [3.17, 2.704, 18.19], [4.956, 9.322, 18.972], [0.065, 0.643, 23.082], [6.278, 0.33, 17.302], [4.837, 9.32, 16.631], [3.543, 9.471, 20.412], [6.757, 7.638, 24.606], [3.808, 5.9, 20.544], [6.443, 0.347, 19.318], [7.904, 9.391, 24.176], [3.967, 2.516, 20.325], [5.071, 5.944, 18.98], [10.148, 8.767, 18.568], [2.654, 5.89, 24.176], [6.431, 9.389, 22.791], [2.652, 2.391, 24.185], [9.191, 4.142, 24.554], [10.206, 4.144, 20.996], [1.5, 0.64, 24.609], [5.13, 7.62, 20.982], [6.137, 7.757, 17.271], [0.604, 2.331, 18.949], [10.247, 7.692, 21.0], [9.191, 0.639, 24.555], [2.666, 7.509, 20.185], [0.373, 5.78, 18.906], [9.577, 5.948, 20.381], [6.748, 0.64, 24.605], [8.335, 0.859, 19.749], [3.942, 0.643, 24.553], [1.503, 4.144, 24.611], [0.069, 7.643, 23.078], [9.654, 2.287, 20.356], [6.295, 7.596, 19.267], [0.068, 4.139, 23.085], [2.787, 0.922, 20.204], [9.158, 5.892, 22.594], [9.196, 7.644, 24.547], [3.911, 5.888, 22.594], [2.653, 9.394, 24.175], [3.909, 2.395, 22.599], [5.316, 4.136, 23.085], [5.617, 2.239, 19.065], [6.432, 5.886, 22.794], [1.634, 4.227, 18.368], [3.357, 8.038, 16.746], [5.219, 4.162, 20.947], [8.608, 6.6, 15.419], [4.68, 6.064, 16.7], [2.257, 9.585, 18.798], [8.147, 1.5, 13.047], [6.628, 4.218, 19.032], [1.903, 3.855, 13.62], [0.038, 1.418, 11.833], [5.568, 6.407, 14.747], [1.569, 9.768, 14.274], [2.674, 5.608, 17.515], [5.188, 2.168, 16.702], [5.259, 0.766, 12.121], [0.541, 0.904, 16.794], [7.485, 9.05, 19.918], [6.133, 2.239, 14.692], [1.59, 7.633, 18.213]]}, "structure_after_r2SCAN": {"cell_angstrom": [10.5, 10.5, 30.0], "elements": "O O O O Si O Si O O O O O Si O O Si Si Si O Si Si O O O Si O Si O O Si O O O Si O O O O O Si Si O O Si O O O O O Si Si O O O O O O Si Si O Si O O O Si Si O O Si O O Si O Hf Hf O O O O O O O O O O O O Hf O O Hf Hf O O O Hf Hf O O Hf O Hf Hf O Hf Hf Hf Hf O O Hf O Hf O O O O O O O O O O Hf O O O O Hf Hf Hf Hf O O O O Hf O Hf O O Hf O O Cs Gd O O Gd Cs O O Cs O Gd Cs O O O Gd", "tags": "0100111100100001010001101111000100100000111011001000101111110001101011012121122222111221122212221112111211211122221211112111212221121222222121111111111111111111", "positions_angstrom": [[7.958, 3.794, 7.749], [6.097, 8.308, 10.089], [5.118, 6.359, 5.449], [9.864, 5.05, 6.198], [2.963, 9.505, 9.737], [1.052, 2.748, 9.98], [4.393, 4.169, 10.407], [8.111, 4.006, 13.57], [9.252, 0.925, 7.9], [0.346, 1.408, 5.767], [8.649, 3.252, 11.169], [6.62, 9.999, 7.763], [1.799, 3.466, 8.711], [5.679, 4.941, 7.538], [5.818, 0.955, 5.59], [5.433, 7.558, 13.663], [1.825, 1.175, 6.445], [6.787, 7.065, 11.05], [1.164, 7.209, 6.656], [4.845, 2.131, 6.141], [5.746, 4.946, 5.905], [5.908, 3.784, 9.769], [7.0, 5.489, 11.682], [1.703, 10.051, 6.45], [1.045, 1.189, 10.468], [6.522, 7.843, 12.452], [0.318, 6.729, 12.014], [9.741, 5.455, 12.037], [5.318, 7.782, 7.779], [0.31, 5.913, 7.23], [3.46, 8.271, 6.104], [4.06, 3.378, 11.719], [8.858, 8.914, 8.929], [5.643, 9.071, 8.712], [3.176, 8.341, 10.821], [2.117, 8.838, 8.529], [7.311, 4.863, 5.44], [4.976, 3.59, 5.389], [1.847, 2.175, 7.733], [2.095, 8.552, 6.931], [9.382, 7.493, 9.494], [5.345, 8.944, 14.525], [8.427, 0.696, 10.435], [9.296, 1.217, 6.271], [0.285, 7.499, 13.376], [3.276, 3.903, 9.208], [4.357, 10.012, 9.03], [9.771, 6.56, 8.255], [8.094, 6.854, 10.149], [6.4, 3.652, 8.222], [5.002, 7.804, 6.179], [8.697, 2.614, 5.695], [1.865, 6.159, 11.672], [8.28, 0.032, 5.721], [0.285, 0.071, 9.598], [8.858, 2.359, 15.477], [4.345, 5.873, 10.656], [9.23, 10.476, 9.188], [8.989, 1.718, 11.607], [3.972, 7.236, 12.943], [6.719, 10.214, 6.126], [3.318, 1.574, 5.867], [5.481, 2.404, 7.651], [6.286, 4.104, 16.893], [7.834, 2.511, 14.231], [8.514, 4.124, 6.252], [2.466, 0.371, 10.56], [6.064, 8.851, 5.501], [8.33, 4.612, 12.062], [0.001, 7.604, 10.643], [1.253, 4.799, 7.962], [3.333, 6.855, 11.498], [6.894, 2.268, 22.578], [9.842, 9.364, 20.037], [8.359, 2.266, 23.97], [9.088, 3.115, 18.576], [0.886, 3.72, 16.552], [1.641, 5.768, 22.581], [1.641, 9.273, 22.577], [1.644, 2.272, 22.587], [9.617, 9.282, 22.38], [4.405, 7.522, 24.336], [5.615, 0.42, 20.767], [3.107, 4.122, 20.077], [0.452, 0.443, 20.771], [7.211, 4.014, 24.4], [4.368, 9.283, 22.381], [2.433, 0.783, 17.954], [3.903, 0.349, 16.577], [4.403, 4.02, 24.347], [5.781, 7.517, 22.871], [8.364, 5.765, 23.969], [8.196, 6.072, 19.39], [1.966, 7.521, 24.389], [9.619, 2.269, 22.388], [5.775, 0.519, 22.87], [10.171, 2.308, 16.961], [3.526, 2.583, 18.031], [5.353, 9.195, 18.805], [0.525, 0.521, 22.872], [6.625, 0.205, 17.143], [5.179, 9.208, 16.523], [3.967, 9.359, 20.253], [7.216, 7.516, 24.396], [4.239, 5.787, 20.356], [6.845, 0.221, 19.142], [8.364, 9.27, 23.966], [4.366, 2.419, 20.148], [5.487, 5.839, 18.802], [10.526, 8.735, 18.381], [3.113, 5.768, 23.966], [6.891, 9.268, 22.581], [3.112, 2.27, 23.975], [9.651, 4.02, 24.344], [10.635, 4.02, 20.802], [1.959, 0.518, 24.399], [5.584, 7.489, 20.794], [6.5, 7.652, 17.082], [0.998, 2.203, 18.778], [10.663, 7.58, 20.787], [9.65, 0.518, 24.345], [3.11, 7.392, 20.04], [0.752, 5.652, 18.751], [9.974, 5.832, 20.22], [7.208, 0.519, 24.395], [8.719, 0.76, 19.616], [4.401, 0.521, 24.343], [1.963, 4.022, 24.401], [0.528, 7.521, 22.868], [10.066, 2.165, 20.195], [6.703, 7.482, 19.071], [0.527, 4.018, 22.875], [3.23, 0.816, 20.059], [9.618, 5.771, 22.384], [9.655, 7.522, 24.337], [4.371, 5.766, 22.384], [3.112, 9.273, 23.965], [4.368, 2.273, 22.389], [5.776, 4.015, 22.875], [6.003, 2.113, 18.909], [6.892, 5.764, 22.584], [1.99, 4.103, 18.235], [3.716, 7.917, 16.639], [5.638, 4.045, 20.765], [8.853, 6.47, 15.359], [5.028, 5.918, 16.53], [2.64, 9.479, 18.702], [8.287, 1.444, 13.026], [7.067, 4.104, 18.865], [1.865, 3.737, 13.54], [0.109, 1.381, 11.81], [5.819, 6.3, 14.543], [1.904, 9.627, 14.22], [3.037, 5.455, 17.383], [5.478, 2.06, 16.604], [5.4, 0.767, 12.05], [0.914, 0.79, 16.639], [7.891, 8.945, 19.677], [6.313, 2.183, 14.575], [1.955, 7.521, 18.074]]}, "run_times": ["melt and quench of 2 cells with the learned potential PET-MAD, 64 runs (160 atoms): 2,176 to 5,678 s each on 4 vCPUs (AMD EPYC, Intel Xeon).", "r²SCAN relaxation in VASP, 126 runs (160 atoms): 1,190 to 7,216 s each on 16 vCPUs (AMD EPYC, Intel Xeon).", "HSE06 single point in VASP, 4 runs (160 atoms): 1,273 to 1,780 s each on 16 vCPUs (AMD EPYC, Intel Xeon)."]}